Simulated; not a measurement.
{"formula": "Nb6RhPd", "space_group": "Pm-3", "property": "plasma frequency and Fermi velocity", "method": {"name": "r²SCAN", "program": "The DFT code and BoltzTraP2 26.3.1", "known_error": "In our tests on 28 metals, its plasma frequencies missed the measured ones by 13% in the median and were mostly too high, most of all in the magnets Fe and FeSn, at 1.7 and 2.6 times the measured."}, "notes": ["BoltzTraP2 interpolated the bands from 1482 irreducible k-points. The sums over the Fermi surface are at 300 K, without spin–orbit coupling. The plasma frequency is Drude's, unscreened. All electrons are taken to have one mean free path λ, which isn't calculated. Correlations that make electrons heavier are left out."], "structure": {"cell": {"a": 5.16}, "sites": [["Nb", "6f", 0.2482, 0, 0.5], ["Rh", "1a", 0, 0, 0], ["Pd", "1b", 0.5, 0.5, 0.5]], "relaxed_in": "r²SCAN", "starting_structure": "a calculated one from the Materials Project"}, "values": {"plasma_frequency_eV": 2.72, "rms_fermi_velocity_1e5_m_per_s": 2.41, "resistivity_times_mean_free_path_1e-16_ohm_m2": 18.2}, "ground_state": {"method": "r²SCAN", "program": "dft", "energy_above_hull_meV_per_atom": 14, "magnetic_order": "none"}, "notes_on_the_results": {"notes": ["On their own k-mesh, these sums have 0.83 states per eV and atom at the Fermi level."]}, "run_times": {"this_property": ["r²SCAN single point with band energies, 2 runs (8 atoms, 432 k-points): 11 s (bands at 45 k-points) and 15 s (bands at 90 k-points) on 4 vCPUs (AMD EPYC).", "r²SCAN single point with band energies, 8 runs (8 atoms, 432 k-points): from 8 s (bands at 238 k-points) to 14 s (bands at 320 k-points) on 16 vCPUs (AMD EPYC), summing to 97 s.", "BoltzTraP2, band interpolation and Boltzmann transport, 5 runs (8 atoms): from 4 s (8 bands, 45 irreducible k-points) to 25 s (9 bands, 1,482 irreducible k-points) on 4 vCPUs (AMD EPYC), summing to 47 s.", "Together these used 31 vCPU-minutes."]}}